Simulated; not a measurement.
{"property": "capture of carriers at a defect's level", "host": "wurtzite GaN", "formula": "GaN", "space_group": "P6_3mc", "defect": "Li on a site of Ga next to S on a site of N", "symbol": "Li_Ga–S_N", "level": "(+1/0)", "series": ["Capture at the levels of Li_Ga–S_N in wurtzite GaN", "Capture at the (+1/0) level of Li_Ga in wurtzite GaN, alone and with a neighbouring defect", "Capture at the (+1/0) level of S_N in wurtzite GaN, alone and with a neighbouring defect"], "method": "Every value is calculated by DFT, and not measured, in our plane-wave PAW DFT code. Each is under its method's name: the screened hybrid HSE06; DD-r²SCAN, which is r²SCAN with a share of 1/ε∞ = 0.184 of unscreened exact exchange; the middle-range hybrid HISS; or plain r²SCAN, whose gap is too narrow. The cell has 156 sites, on r²SCAN's lattice, with one mean-value k-point and smooth cutoffs centred on 480 eV (HSE06 and HISS) and 510 eV (DD-r²SCAN and r²SCAN). Each charge's start came from a search of many sites, shapes and spins in r²SCAN and HSE06, on an earlier build. HSE06 relaxed those starts. To find two states that a downhill path joins, one charge's structure is then given the other charge and relaxed. Each method relaxed both states at those spins, and followed each along the line through the minima, with closed shells kept unpolarised. Lower electronic states were searched for at both minima's structures, and not at the other points. The points take a looser SCF tolerance than the default, which moved a test's energy by under 0.2 meV. Where the carrier leaves its orbital on the defect, the difference of the two curves is extended as a straight line. Levels have Kumagai and Oba's correction (Phys. Rev. B 89, 195205), and count from that method's own band edges. The ions beyond the cell are added, as a second vibration that a point charge displaces, to the relaxation energies, Huang–Rhys factors, light, barriers and cross-sections. Cross-sections follow Alkauskas, Yan and Van de Walle (Phys. Rev. B 90, 075202), on each method's anharmonic curves. All take HSE06's electron–phonon coupling with the bands within 26 meV of the edge, uncorrected for the cell's charge, and a point charge's Sommerfeld factor at HSE06's harmonic mean mass. That analysis is by our own code. There is no spin–orbit coupling, dispersion term, vibrational entropy or narrowing of the gap by vibrations.", "lab_check": {"result": "This kind missed most of the marks that were set before it was compared with measurements. Only its levels passed. The figures are HSE06's, mostly for Si, Ge and GaN, and no gate oxide or silicon nitride was checked.", "levels": "Passed in HSE06 and DD-r²SCAN, and missed in the other two. 55 of 57 were found, and missed by 0.13 eV on average (10% of the gap), and by up to 0.67. DD-r²SCAN's missed by 0.13, HISS's by 0.18 and r²SCAN's by 0.28. Differences within a host missed by 0.14 eV, which is 90% of their mean size, though those over 0.2 eV had the right sign in 93% of pairs. The only three in oxides (Ga₂O₃ and ZnO) were all about 0.4 eV too shallow (34 to 71% of their depth). HSE06's gaps of GaN and AlN are 8% too narrow, and the other hybrids' 5 to 16% too wide. Oxides' gaps may be further off.", "relaxation_energies": "Missed. 20 were too large by 0.17 eV on average (53% of the measured mean), as an offset and not a factor, and the other hybrids' were larger still. In GaN about 0.07 eV of that comes from how the measured ones are defined. Changes within a host were good to 28%, and those over 0.1 eV had the right sign in 96% of pairs. Ten phonon energies were 37% too low, largely as they leave out the ions beyond the cell.", "light": "Missed. All 16 energies were too low, by 0.45 eV on average (17%; DD-r²SCAN's missed by 12% and HISS's by 11%) and by up to 1.3 in ZnO, though changes over 0.2 eV within a host all had the right sign. Ten widths in GaN were within 11% on average, but their order was unreliable.", "cross_sections": "Missed badly. 30 of 44 got a value. The 16 that release under three times their relaxation energy were off by a median factor of 10, and by up to 10⁵. The other 14 were off by a median factor of about 6,000, and by up to 10¹⁰ or more, nearly all too low, as were all 7 at attractive centres.", "barriers": "Missed. The cross-sections' own had a value for only 11, which missed by 0.02 eV on average, or as much as their size. Of the 16 classical barriers on the curves, 8 were under 0.1 eV, and the rest were 0.12 to 2.3 eV. So a high barrier or a small cross-section here doesn't show that the real capture is slow."}, "known_error": "A random sample, of 69 levels of 25 defects, was repeated in HSE06 in a cell about twice as large, at one k-point. In gaps over 2 eV the levels moved by 0.3% of the gap on average, the relaxation energies by 1.5% of their mean and the barriers by 5% of theirs. In narrower gaps those were 1.3%, 7% and 27%, the last mostly in a few cases. Cross-sections typically moved under twofold, but at worst by over 10⁵ (in Ge). By the later, fuller set of those repeats, about one in nine distances between the minima, and one in seven Huang–Rhys factors, moved by 10% or more. Searching 26 crossings in all coordinates changed their barriers by about 20% of their mean, and lowered 5 by over 0.1 eV. In a small cell, VASP's HSE06 repeated 172 sums of the two relaxation energies to 0.3% of their mean in the wider gaps, and to 0.5% in the narrower. In one more it ended in another electronic state, and was 55% higher. A barrier that rests on an extended curve is rough. Searching 61 defects again, with three times the random moves, found a lower state at 7 of their 183 stable charges (4%).", "definitions": "Q is the mass-weighted distance along the straight line from the higher charge's minimum (x = 0) to the lower's (x = 1). A charge's relaxation energy is its energy at the other's structure above its own minimum. Its phonon energy is from the cell's curvature along Q about that minimum, and its Huang–Rhys factor counts the phonons in its relaxation. A barrier on the curves is the least classical energy at which the two states meet, with the carrier at its band's edge. Tunnelling or a crossing off the line can make a real activation energy far lower, and a repulsive centre's field adds to it. Marcus's is (released − λ)²/4λ, for the mean relaxation energy λ, where the two are within twofold. A capture is inverted if it releases more than the final charge's relaxation energy. Light's energies are vertical ones, between the level and that band's edge. They're given where they lie in the gap and both charges keep the carrier on the defect, and don't show that it glows. A width is at half height, for a Gaussian. It takes one vibration along the line for all those in the cell, and so is narrower than they would give wherever soft and stiff ones both take part. A cross-section is for direct capture by many phonons alone, into one final structure, and is the coefficient over √(3kT/m), with the density-of-states mass. It leaves out capture through excited or hydrogen-like states, other vibrations, Auger capture and light, so a real one can be far larger. The carrier is taken to be in its band, though many oxides trap holes by themselves. A host's atom between the sites, with an empty site beside it, has sometimes just swung aside by about 1 Å, with its bonds whole. A small v is a vacancy.", "notes_with_values_in_HSE06_unless_they_name_another_method": ["Some of these results are doubtful; see the notes after them."], "band_gap_eV": {"HSE06": 3.21, "DD-r²SCAN": 3.69, "HISS": 4.06, "r²SCAN": 2.36}, "level_above_valence_band_eV": {"HSE06": 0.35, "DD-r²SCAN": 0.64, "HISS": 0.73, "r²SCAN": -0.04}, "distance_between_the_minima_u½Å": {"HSE06": 1.84, "DD-r²SCAN": 1.88, "HISS": 1.95, "r²SCAN": 1.44}, "longest_move_of_an_atom_Å": {"HSE06": 0.18, "DD-r²SCAN": 0.19, "HISS": 0.2, "r²SCAN": 0.15}, "part_of_each_relaxation_energy_from_ions_beyond_the_cell_eV": 0.14, "states": [{"charge": 1, "net_spin_μB": 2, "structure_in_HSE06": "One S lies 0.30 Å from a 4-fold site of N, with 3 Ga at 2.26 to 2.29 Å and 1 Li at 2.29 Å. One Li lies 0.64 Å from a 4-fold site of Ga, with 3 N at 1.88 to 2.13 Å, 1 S at 2.29 Å and 1 Ga at 2.69 Å. Those two atoms are 2.29 Å apart.", "relaxation_is_a_rough_one_from_an_extended_curve_in": "HSE06, DD-r²SCAN and r²SCAN", "relaxation_energy_eV": {"HSE06": 0.56, "DD-r²SCAN": 0.63, "HISS": 0.75, "r²SCAN": 0.27}, "phonon_energy_meV": {"HSE06": 33, "DD-r²SCAN": 34, "HISS": 36, "r²SCAN": 25}, "Huang_Rhys_factor": {"HSE06": 14.0, "DD-r²SCAN": 16.0, "HISS": 18.0, "r²SCAN": 6.7}}, {"charge": 0, "net_spin_μB": 1, "structure_in_HSE06": "One S lies on a 4-fold site of N, with 3 Ga at 2.23 to 2.25 Å and 1 Li at 2.25 Å. One Li lies 0.52 Å from a 4-fold site of Ga, with 3 N at 1.91 to 2.24 Å and 1 S at 2.25 Å. Those two atoms are 2.25 Å apart.", "relaxation_energy_eV": {"HSE06": 0.71, "DD-r²SCAN": 0.75, "HISS": 0.84, "r²SCAN": 0.36}, "phonon_energy_meV": {"HSE06": 39, "DD-r²SCAN": 40, "HISS": 41, "r²SCAN": 37}, "Huang_Rhys_factor": {"HSE06": 16.0, "DD-r²SCAN": 17.0, "HISS": 19.0, "r²SCAN": 7.6}}], "electron_capture": {"reaction": "Li_Ga–S_N(+1) + e⁻ → Li_Ga–S_N(0)", "centre": "attractive", "energy_released_eV": {"HSE06": 2.86, "DD-r²SCAN": 3.05, "HISS": 3.33, "r²SCAN": 2.4}, "barrier_rests_on_an_extended_curve_in": "HSE06, DD-r²SCAN, HISS and r²SCAN", "barrier_on_the_curves_eV": {"r²SCAN": "over 2.5"}, "Marcus's_barrier_eV": {"HSE06": 1.96, "DD-r²SCAN": 2.01, "HISS": 2.0, "r²SCAN": "over 2.5"}, "emitted_light_eV": {"HSE06": 2.15, "DD-r²SCAN": 2.3, "HISS": 2.48, "r²SCAN": 2.04}, "its_width_at_0_K_eV": {"HSE06": 0.43, "DD-r²SCAN": 0.45, "HISS": 0.47, "r²SCAN": 0.31}, "doubts_on_the_cross_section": "In HSE06 the capture releases over three times its relaxation energy, where one vibration gives far too little, and other routes usually take over. An attractive centre often captures much faster through its hydrogen-like states.", "direct_multiphonon_cross_section_at_300_K_cm²": {"HSE06": "under 1e-24", "DD-r²SCAN": "under 1e-24", "HISS": "under 1e-24", "r²SCAN": "under 1e-24"}, "in_HSE06": {"coupling_eV_per_u½Å": 0.0051, "coupling_taken_at": "Li_Ga–S_N(+1)", "Sommerfeld_factor_at_300_K": 7.4}}, "hole_capture": {"reaction": "Li_Ga–S_N(0) + h⁺ → Li_Ga–S_N(+1)", "centre": "neutral", "energy_released_eV": {"HSE06": 0.35, "DD-r²SCAN": 0.64, "HISS": 0.73, "r²SCAN": -0.04}, "barrier_rests_on_an_extended_curve_in": "HSE06, DD-r²SCAN and r²SCAN", "barrier_on_the_curves_eV": {"HSE06": 0.02, "DD-r²SCAN": 0.0, "HISS": 0.0}, "Marcus's_barrier_eV": {"HSE06": 0.03, "DD-r²SCAN": 0.0, "HISS": 0.0, "r²SCAN": 0.1}, "absorbed_light_that_frees_the_carrier_eV": {"HSE06": 1.06, "DD-r²SCAN": 1.39, "HISS": 1.58, "r²SCAN": 0.32}, "direct_multiphonon_cross_section_at_300_K_cm²": {"HSE06": 1e-14, "DD-r²SCAN": 2.4e-14, "HISS": 2.4e-14, "r²SCAN": 2.8e-16}, "its_range_among_the_hybrids_in_decades": 0.4, "in_HSE06": {"coupling_eV_per_u½Å": 0.044, "coupling_taken_at": "Li_Ga–S_N(+1)", "Sommerfeld_factor_at_300_K": 1.0, "coefficient_at_300_K_cm³_per_s": 1e-07, "cross_section_cm²": {"150 K": 1.5e-14, "450 K": 8.2e-15}, "its_activation_energy_near_300_K_eV": -0.01}}, "agreement_between_methods": {"the_level_lies": {"in the gap's lower half": "HSE06, DD-r²SCAN and HISS", "outside the gap": "r²SCAN"}, "the_lower_barrier_on_the_curves_is": {"the hole's": "HSE06, DD-r²SCAN, HISS and r²SCAN"}, "the_electron's_capture_is": {"inverted": "HSE06, DD-r²SCAN, HISS and r²SCAN"}, "the_hole's_capture_is": {"not inverted": "HSE06, HISS and r²SCAN", "inverted": "DD-r²SCAN"}, "range_of_λ_among_the_hybrids_as_percent_of_its_mean": 23}, "atoms_in_HSE06": {"orbital_that_takes_the_carrier": "By Löwdin's projections at x = 0.5 and one k-point, which can make like atoms differ, it has 61% on N3 (mostly p), and 7% on the half of the atoms that is furthest from the defect.", "bonds_and_near_distances_that_change_most_Å_from_+1_to_0": ["N3–Li1 2.126 → 1.911", "N2–Li1 2.122 → 2.240", "Ga5–N3 1.981 → 1.887", "Ga4–Li1 2.688 → 2.771", "Ga7–N3 1.943 → 1.879", "N3–Ga6 1.947 → 1.886"], "columns": "atom | place at x = 0, in Å from the defect's middle | move to x = 1, in Å | moments at x = 0 and 1, in μB | Bader charges likewise", "nearest_atoms": ["S1 | 0.00 -0.07 1.14 | 0.03 0.02 0.08 | 0.08 0.03 | -1.05 -1.07", "Li1 | 0.00 0.07 -1.14 | -0.13 -0.02 0.13 | 0.04 0.02 | 0.87 0.86", "N1 | 0.00 1.95 -1.23 | 0.01 0.00 0.01 | 0.01 0.01 | -1.75 -1.75", "N2 | 1.79 -1.06 -1.23 | 0.01 0.00 -0.01 | 0.69 0.71 | -1.30 -1.28", "N3 | -1.79 -1.06 -1.23 | 0.09 0.05 0.00 | 0.69 0.01 | -1.30 -1.75", "Ga1 | 1.77 -1.06 2.14 | 0.01 0.00 0.02 | 0.01 0.00 | 1.62 1.62", "Ga2 | -1.78 -1.06 2.14 | 0.01 0.01 -0.01 | 0.01 0.00 | 1.62 1.62", "Ga3 | 0.00 2.00 2.11 | 0.01 0.01 0.02 | 0.01 0.00 | 1.62 1.62", "Ga4 | 0.00 1.90 -3.12 | 0.00 -0.04 0.01 | 0.00 0.00 | 1.68 1.68", "Ga5 | -1.61 -0.94 -3.19 | -0.03 -0.02 0.09 | 0.03 0.00 | 1.68 1.68"]}, "curves_in_HSE06": {"columns": "x | Q in u½Å | the cell's energy in eV above its own minimum, of Li_Ga–S_N(+1) | of Li_Ga–S_N(0). Brackets mark a point that the curve leaves out, as one charge's electrons are changing their state there or before it, and a dash one that wasn't obtained.", "points": ["-2.46 | -4.53 | 2.586 | –", "-1.78 | -3.28 | 1.390 | –", "-1.15 | -2.13 | 0.595 | –", "-0.56 | -1.04 | 0.143 | (0.727)", "0.00 | 0.00 | 0.000 | 0.564", "0.25 | 0.46 | 0.028 | 0.326", "0.50 | 0.92 | 0.109 | 0.148", "0.75 | 1.38 | 0.236 | 0.038", "1.00 | 1.84 | (0.383) | 0.000", "1.48 | 2.74 | (0.609) | 0.150", "1.96 | 3.61 | – | 0.614", "2.43 | 4.48 | – | 1.414", "2.91 | 5.36 | – | 2.613"]}, "host_crystal": {"primitive_cell_Å": ["3.1839 0.0000 0.0000", "-1.5920 2.7574 0.0000", "0.0000 0.0000 5.1846"], "supercell_matrix": [[3, -1, 1], [-2, -3, 2], [1, -2, -2]], "nearest_image_Å": 12.6, "means_over_directions_in_r²SCAN": {"optical_permittivity": 5.43, "static_permittivity": 9.95, "mean_longitudinal_optical_phonon_meV": 91}, "masses_of_one_band_and_valley_in_HSE06": {"electron": {"density_of_states": 0.2, "harmonic_mean": 0.2}, "hole": {"density_of_states": 1.4, "harmonic_mean": 0.51}}}, "notes_on_the_results": {"notes_with_values_in_HSE06_unless_they_name_another_method": ["In r²SCAN the level lies outside the gap, so one of the two charges would give up its carrier to a band."]}, "run_times": ["HSE06 relaxation and search for lower electronic states in our DFT code, 3 runs (156 atoms): 27 to 34 s each on one H100.", "HSE06 in our DFT code: both charges' relaxations, the points of both curves, and the searches for lower electronic states (156 atoms): 204 s on one H100.", "HSE06 relaxation of the perfect supercell, and band edges in the primitive cell, in our DFT code (156 atoms): 19 s on one H200.", "HSE06 electron–phonon couplings with the band edges in our DFT code (156 atoms): 161 s on one H100.", "DD-r²SCAN in our DFT code: both charges' relaxations, the points of both curves, and the searches for lower electronic states (156 atoms): 259 s on one H100.", "DD-r²SCAN relaxation of the perfect supercell, and band edges in the primitive cell, in our DFT code (156 atoms): 17 s on one H200.", "HISS in our DFT code: both charges' relaxations, the points of both curves, and the searches for lower electronic states (156 atoms): 314 s on one H100.", "HISS relaxation of the perfect supercell, and band edges in the primitive cell, in our DFT code (156 atoms): 28 s on one H200.", "r²SCAN in our DFT code: both charges' relaxations, the points of both curves, and the searches for lower electronic states (156 atoms): 1,098 s on 32 vCPUs (AMD EPYC 9755).", "r²SCAN relaxation of the perfect supercell, and band edges in the primitive cell, in our DFT code (156 atoms): 12 s on one H200."]}